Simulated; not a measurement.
{"formula": "Y8GeP3Te4", "space_group": "R-3m", "property": "plasma frequency and Fermi velocity", "method": {"name": "r²SCAN+rVV10", "program": "The DFT code and BoltzTraP2 26.3.1", "known_error": "In our tests on 28 metals, its plasma frequencies missed the measured ones by 13% in the median and were mostly too high, most of all in the magnets Fe and FeSn, at 1.7 and 2.6 times the measured."}, "notes": ["BoltzTraP2 interpolated the bands from 146 irreducible k-points. The sums over the Fermi surface are at 300 K, without spin–orbit coupling. The plasma frequency is Drude's, unscreened. All electrons are taken to have one mean free path λ, which isn't calculated. Correlations that make electrons heavier are left out."], "structure": {"cell": {"a": 8.277, "c": 21.089}, "sites": [["Y", "6c", 0, 0, 0.2627], ["Y", "18h", 0.1659, 0.8341, 0.5951], ["Ge", "3a", 0, 0, 0], ["P", "9e", 0.5, 0, 0], ["Te", "3b", 0, 0, 0.5], ["Te", "9d", 0.5, 0, 0.5]], "relaxed_in": "r²SCAN+rVV10", "starting_structure": "a calculated one from the Alexandria database"}, "values": {"plasma_frequency_eV": 3.65, "rms_fermi_velocity_1e5_m_per_s": 6.44, "resistivity_times_mean_free_path_1e-16_ohm_m2": 24.4, "lowest_plasma_frequency_eV": 2.6, "highest_plasma_frequency_eV": 4.08, "resistivity_times_mean_free_path_along_best_axis_1e-16_ohm_m2": 19.8, "resistivity_times_mean_free_path_along_worst_axis_1e-16_ohm_m2": 45.9}, "ground_state": {"method": "r²SCAN+rVV10", "program": "dft", "energy_above_hull_meV_per_atom": 9, "magnetic_order": "none"}, "notes_on_the_results": {"notes": ["The plasma frequency is 4.08 eV in the ab plane and 2.60 along c, with a root mean square of 3.65. On their own k-mesh, these sums have 0.32 states per eV and atom at the Fermi level.", "The resistivity times λ is 19.8 × 10⁻¹⁶ Ω m² in the ab plane and 45.9 along c, with a harmonic mean of 24.4."]}, "run_times": {"this_property": ["r²SCAN+rVV10 single point with band energies, 5 runs (16 atoms, 5×5×5 k-mesh): from 13 s (bands at 32 k-points) to 36 s (bands at 320 k-points) on 16 vCPUs (AMD EPYC), summing to 2.0 min.", "BoltzTraP2, band interpolation and Boltzmann transport, 3 runs (16 atoms, 4 bands): from 3 s (146 irreducible k-points) to 4 s (65 irreducible k-points) on 4 vCPUs (AMD EPYC), summing to 11 s.", "Together these used 33 vCPU-minutes."]}}